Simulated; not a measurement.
{"formula": "CaGa2As2", "space_group": "R-3m", "property": "point defect", "of": {"defect": "Ge on As's site"}, "method": {"name": "r²SCAN supercell at one k-point, searched from several starting structures in PBEsol, corrected for its size, and set against HSE06's band edges", "program": "VASP 6.6.1, with our DFT code for the band edges and the permittivity, and pydefect 0.10.1 for the correction", "known_error": "Twenty-four acceptors' levels were 0.26 eV from measured ones on average, and mostly too deep; formation energies were 0.5 eV off for Schottky and Frenkel pairs, nearly all in halides, and a like calculation of neutral oxygen vacancies was 0.8 eV off."}, "notes": ["Charges from +1 to −1 were calculated, in a supercell of 50 atoms whose images lie 10.3 Å apart. There, at one mean-value k-point, away from Γ, VASP relaxed eight defect structures with PBEsol, and then, with r²SCAN, the best at each charge that the defect held. A relaxation stops, often at its first step in the second functional, once it is predicted to gain under 4 meV more in the first or 8 meV in the second, and that gain is counted. One that runs out of steps may have up to 50 meV left. The size correction (after Kumagai and Oba) uses a static permittivity of 16.5 to 19.5 by axis, from our DFT code's perturbation theory with r²SCAN. That functional gives this crystal a direct gap of only 0.23 eV, so the permittivity is a rough one, from a coarse k-mesh that avoids the points of high symmetry."], "caution": "Some of these results are doubtful; see the notes after them.", "structure": {"cell": {"a": 3.987, "c": 24.966}, "sites": [["Ca", "3a", 0, 0, 0], ["Ga", "6c", 0, 0, 0.4513], ["As", "6c", 0, 0, 0.2564]], "relaxed_in": "r²SCAN", "starting_structure": "a calculated one from the Materials Project"}, "values": {"host_band_gap_eV": 0.4, "stable_charges": [0, -1], "transition_levels": [{"charges": "0/-1", "above_valence_band_eV": 0.01, "below_conduction_band_eV": 0.39, "kind": "shallow acceptor"}], "formation_energy_with_fermi_level_at_valence_band_top_eV": {"0": -0.18, "-1": -0.18}, "formation_energy_with_fermi_level_in_mid_gap_eV": -0.38, "growth_for_these_energies": {"favours_the_defect": "most", "chemical_potentials_from_elements_at_0_K_eV": {"Ge": -0.05, "As": -0.95}, "in_equilibrium_with": ["solid CaGaAs (structure by analogy)", "solid CaGa₄ from the Materials Project", "solid CaGa₂Ge₃ (structure by analogy)"]}}, "ground_state": {"method": "r²SCAN", "program": "our DFT code", "energy_above_hull_meV_per_atom": 0, "magnetic_order": "none"}, "notes_on_the_results": {"notes": ["Its formation energy is below zero at every Fermi level, so either the crystal takes up this defect in bulk, or a competing phase that would limit it isn't listed.", "Aligned by the mean electrostatic potential, HSE06's valence-band top lies 0.09 eV below r²SCAN's, and its conduction-band bottom 0.14 eV above r²SCAN's, whose gap is 0.17 eV with the supercell's settings. Unless it is said below, a deep level stays put while those edges move, so its depth changes by that edge's shift.", "The level (0/−1) is shallow: no deeper state of its hole was found by a search that began in PBEsol, and a hydrogen-like model with a calculated band mass of 0.13 free-electron masses binds it by under 0.01 eV.", "At a charge of −1, it has 3 Ga at 2.47 Å and 3 Ca at 2.94 Å, where As had 3 Ga at 2.52 Å and 3 Ca at 3.00 Å.", "With so narrow a gap in r²SCAN the bands are far from parabolic, so the band mass is rough, and so is a shallow level's depth. Only the nearest neighbours are listed, so longer bonds may be left out.", "Another form of this crystal is 2 meV per atom lower, so this one may be unstable to a distortion that this supercell can't hold.", "The remaining notes are on the crystal's structure and ground state.", "In r²SCAN, a gap as narrow as this crystal's is often half the real one, or less."]}, "run_times": {"this_property": ["Our DFT code, r²SCAN single point (5 atoms, 100 k-points): 5 s on 4 vCPUs (Intel Xeon 6975P-C).", "Our DFT code, HSE06 single point with band energies, 2 runs (5 atoms, 196 k-points, bands at 3 k-points): 32 to 47 s each on 16 vCPUs (AMD EPYC).", "Our DFT code, r²SCAN single point with band energies (5 atoms, 200 k-points, bands at 4 k-points): 8 s on 4 vCPUs (AMD EPYC 9R45).", "Our DFT code, r²SCAN DFPT permittivity and Born charges with their ground state (5 atoms, 100 k-points): 3.2 min on 4 vCPUs (Intel Xeon 6975P-C).", "Our DFT code, r²SCAN DFPT Γ-point phonons with their ground state (5 atoms, 100 k-points): 12 min on 4 vCPUs (AMD EPYC 7R32).", "pydefect, finite-size charge corrections, 7 runs: 3 s each on 4 vCPUs (AMD EPYC), summing to 21 s.", "Its runs, timed or not, include those on the perfect crystal, and any on an element, but not those behind its hull of competing phases."]}}